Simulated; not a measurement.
{"step": "Cu(hfac)(vtms)* → Cu(CF3C(O)CC(CF3)O)(vtms)* + H*", "covered_by": "H*, 25 in the cell, or 13.7 a nm²", "abbreviations": {"vtms": "vinyltrimethylsilane, SiC5H12", "hfac": "hexafluoroacetylacetonate, C5HO2F6"}, "face": "θ-CuAl₂(001)", "about": "Part of a network of reactions for the thermal atomic layer deposition of CuAl2 on itself. The slab was cut from the crystal at rev-vdW-DF2's lattice (a = 6.044, c = 4.870 Å), and is 7.1 Å thick, with its lowest 55% of atoms held and Al outermost. In rev-vdW-DF2 it had the lowest surface energy of 29 endings of 9 low-index faces that aren't polar, each in its smallest cell, at chemical potentials midway between those of the film's equilibria with its two neighbouring solids. In rev-vdW-DF2's tests of this slab with Cl, CO and an adatom, a finer k-mesh than the energies' moved an energy of adsorption by up to 0.07 eV (5.8%), a wider cell (where the site was the same) by 0.02 eV (1.8%), and more held layers by 0.10 eV (8.0%), where the percentages are of those energies' mean size. The film is taken to be this form of the crystal, though it may grow in another, or be amorphous.", "method": "Plane-wave PAW DFT in our DFT code. rev-vdW-DF2 made the structures and vibrations, from starts that learned potentials proposed, and r²SCAN+rVV10, optB88-vdW and RPBE are single points on those structures. optB88-vdW is close kin to rev-vdW-DF2, so their agreement shows little. RPBE has no dispersion, so it binds large fragments too weakly, to the slab and to each other. A star marks what is adsorbed. Energies are electronic, with no zero-point energy unless they say so. PET-MAD ran with D3 dispersion. The slab is Al80Cu30, with its lowest 60 atoms held, in a cell of 1.83 nm² by 27.5 Å, with a dipole correction. Its k-mesh is 2×2 shifted for structures and 3×3 for energies, which are extrapolated from a Gaussian smearing of 0.2 eV. Each energy had a search for lower electronic states. rev-vdW-DF2's also tested for a magnet, and the other methods have spin only where it found one. In a bond or a structure the slab's atoms are marked (s) and the layer's (l), and z is from the slab's highest atom under the layer alone. Atoms count as bonded within 1.22 times the sum of their covalent radii plus 0.1 Å, and hollows of different stacking aren't told apart. Wavenumbers are with the slab held still, so by the reduced mass the stretch of a bond to one of its atoms is too low, by up to about half where that atom is much the lighter. The layer is held still too, so the stretch of a heavy atom's bond to one of its light atoms can be several times too low. The layer's copies are spectators, and whatever the equation names is added to them. Every structure has that same count, which stay whole on the slab but are arranged anew, and its energy is taken against the layer alone, as its own search arranged it, which needn't be the lowest way. What is added can squeeze the spectators into the rest of a small cell, which can cost more than on a wide face at this coverage. Only a metal atom that is added, bare or in a complex, may bond to spectators, and not if one of its ligands is their like. Any other bond to one counts as another species, and so as another step. Whether such a layer would form, or last at a process's temperature, isn't tested here. Each reactant and product is at its lowest found, in a cell of its own with the whole layer. But Cu(hfac)(vtms)* was sought by landing the free molecule, so a lower form may lie behind a barrier. A path may pass through such a form, and the values still count from the given one.", "the_layer_alone_in_rev-vdW-DF2": {"copies_by_their_bonds": {"H to 2 Al": 12, "H to 1 Al": 11, "H to 1 Al and 1 Cu": 2}, "copies_under_a_slab_atom": 1, "it_rebuilds_the_face": "It moves atoms of the slab by up to about 1.4 Å."}, "search": "The learned potential PET-MAD began 18 scans and 40 guesses with the bonds half made, tried tops in 112 further arrangements of the spectators, and refined the lowest. A further search put DFT's top on the clean face among the spectators. Another search began from a low pose of Cu(hfac)(vtms)* that DFT had relaxed, and DFT also tried pulling that apart. DFT tried only the lowest few paths, and a lower one may exist. Moves between sites, of the spectators too, are taken to be faster than the step.", "known_errors": ["Against 15 barriers of small molecules on Ru, Rh, Ir and NiAl, derived from measurements (three are those of functionals that match molecular beams, one of them RPBE), the mean absolute error was 0.41 eV (46% of the mean size) in rev-vdW-DF2, 0.50 (55%) in r²SCAN+rVV10, 0.35 (39%) in optB88-vdW and 0.16 (18%) in RPBE. On average rev-vdW-DF2 put the 7 from the gas 0.56 eV (77%) too low, the 5 splittings on the surface 0.29 eV (31%) too low and the 3 recombinations 0.28 eV (22%) too high. In rev-vdW-DF2, 29 differences between them of over 0.2 eV (0.87 on average) were 58% off, and 86% had the right sign. So rev-vdW-DF2 missed our pass mark (0.2 eV and 25%, with differences under 50% off and 85% right in sign). RPBE met it. Trends between faces are barely tested. No measured case had a halogen, a precursor or a large ligand, or was on Mo or a silicide.", "In all 26 whole reactions that were checked against tabulated enthalpies (of metal halides, carbonyls and RuO₄), all four methods put the way from the gaseous precursor to the film too far uphill, by a mean 1.6 to 1.9 eV a molecule (47% to 57% of the mean size). Their spread doesn't show this error, and how it's shared among the steps is unknown.", "That check is of clean faces. Among spectators only two values were checked, water's binding among O on Ru and CO's barrier to burning among O on Rh (with 0.44 of a layer, against the measured 0.5), and the mean absolute error was 0.18 eV (20% of the mean size) in rev-vdW-DF2, 0.33 (37%) in r²SCAN+rVV10, 0.18 (21%) in optB88-vdW and 0.27 (30%) in RPBE. These are too few for a pass.", "A lower arrangement may exist. A fragment that is no step's reactant has seldom had such a start.", "Of 161 random states and tops on covered faces, a search twice as long from another seed found one lower by over 0.1 eV for 29 (18%), by 1.12 eV at most, and only a higher one for 25. It found one for 1 of the 2 that had none.", "In 14 random cases with no spin in the narrower cells, VASP's r²SCAN+rVV10 gave the saddles' heights over their two ends within 0.008 eV of this program's on average (1.0% of their mean size), and 0.04 eV at worst."], "outcome": "The top is a saddle that was converged on DFT's forces, with a negative curvature along its mode. DFT relaxations from its two sides gave the structures before and after it. Those could stop at 0.05 eV/Å, so either may be a shelf and no true minimum.", "top_above_the_reactants_eV": {"covered": {"r²SCAN+rVV10": 3.22, "optB88-vdW": 2.88, "RPBE": 2.63}, "clean": {"rev-vdW-DF2": 1.68, "r²SCAN+rVV10": 1.69, "optB88-vdW": 1.69, "RPBE": 2.16}}, "top_above_the_free_molecule_eV": {"covered": {"r²SCAN+rVV10": 0.51, "optB88-vdW": -0.26, "RPBE": 2.53, "signs": "differ"}, "clean": {"rev-vdW-DF2": -1.67, "r²SCAN+rVV10": -1.86, "optB88-vdW": -2.0, "RPBE": 0.92}}, "rise_of_the_top_from_the_clean_face_eV": {"r²SCAN+rVV10": 2.37, "optB88-vdW": 1.74, "RPBE": 1.6, "signs": "agree"}, "rates": {"about": "By transition-state theory, at kT/h over the highest in free energy of the top and the two sides, with no tunnelling, diffusion or count of equivalent paths. Where two fragments meet, a constant is per site, and is to be multiplied by both coverages. The adsorbate's atoms vibrate harmonically on a rigid slab, with imaginary modes and those under 50 cm⁻¹ raised to that, which understates the entropy of what is loosely bound. They leave out the layer's own vibrations and the entropy of its arrangements. The products apart have no energy here, so no rise to them is counted.", "°C": [200, 300, 400], "forward": {"rev-vdW-DF2_zero_point_change_to_the_top_eV": -0.24, "rev-vdW-DF2_prefactor_over_the_top_at_300_°C_per_s": "2.3e+13", "log10_rate_constant_per_s": {"rev-vdW-DF2": [-15.0, -10.0, -6.4], "r²SCAN+rVV10": [-18.5, -12.8, -8.9], "optB88-vdW": [-14.9, -9.9, -6.3], "RPBE": [-12.2, -7.6, -4.4], "range": [6.3, 5.2, 4.5], "range_without_RPBE": [3.6, 2.9, 2.6]}}, "from_the_gas": {"about": "Of an ideal gas that is trapped at every collision, and then either leaves or takes this step, on 15 sites a nm². It assumes a free way to where the path begins, which may be a ready hole in the layer, so the real chance may be orders of magnitude lower.", "collisions_per_site_and_s_at_10_Pa": [4200.0, 3800.0, 3500.0], "log10_chance_per_collision_if_the_way_in_is_free": {"rev-vdW-DF2": [-6.8, -6.7, -6.5], "r²SCAN+rVV10": [-10.0, -9.3, -8.7], "optB88-vdW": [-1.8, -2.5, -2.9], "RPBE": [-31.5, -27.0, -23.8], "range": [29.7, 24.5, 20.9], "range_without_RPBE": [8.2, 6.8, 5.8]}}}, "in_rev-vdW-DF2": {"apart": {"Cu(hfac)(vtms)*": "Cu to 3 Al; O to 1 Al; C to 1 Al; O to 2 Al", "H*": "H to 1 Al and 1 Cu"}, "along_the_path": {"before": {"eV_against_the_top_on_the_structures_mesh": -1.92, "parting_C22–H23_Å": 1.1, "bonded": "Cu to 1 Al; O to 1 Al; C to 1 Al (×2)"}, "top": {"eV_against_the_top_on_the_structures_mesh": 0.0, "parting_C22–H23_Å": 1.91, "bonded": "Cu to 2 Al; O to 1 Al; C to 1 Al (×2); H to 1 Al; Cu to a spectator's H"}, "after": {"eV_against_the_top_on_the_structures_mesh": -0.53, "parting_C22–H23_Å": 3.02, "bonded": "Cu to 2 Al; O to 1 Al; C to 1 Al (×2); H to 2 Al and 1 Cu; Cu to a spectator's H"}}, "at_the_top": {"bonds_to_the_slab_Å": {"Cu1–Al(s)": [2.78, 2.88], "O20–Al(s)": [1.84], "C21–Al(s)": [2.12], "C22–Al(s)": [1.98], "H23–Al(s)": [1.83]}, "own_bonds_Å": {"Cu1–C2": 2.04, "Cu1–C5": 2.05, "C2–C5": 1.39, "C5–Si7": 1.9, "Cu1–O20": 2.02, "O20–C21": 1.47, "C21–C22": 1.49, "C22–C24": 1.45, "C24–O25": 1.23, "C24–C26": 1.56, "C26–F27": 1.33, "C26–F28": 1.38, "C26–F29": 1.36, "C21–C30": 1.53, "C30–F31": 1.35, "C30–F32": 1.35, "C30–F33": 1.39}, "bader_charge_e": -2.33, "bader_charges_e": {"Cu1": 0.57, "C2": -0.12, "C5": -0.73, "Si7": 2.79, "C8": -0.72, "C12": -0.7, "C16": -0.72, "O20": -1.22, "C21": -0.06, "C22": -0.7, "C24": 0.97, "O25": -1.05, "C26": 1.7, "F27": -0.62, "F28": -0.65, "F29": -0.63, "C30": 1.72, "F31": -0.62, "F32": -0.63, "F33": -0.65}, "work_function_eV": {"the_layer_alone": 5.19, "with_it": 5.26}, "wavenumbers_cm-1": "649i 21 30 39 48 50 58 62 69 77 83 89 99 106 111 130 145 148 160 163 172 175 185 203 208 213 225 232 239 267 313 332 335 378 408 422 437 453 474 491 527 539 564 582 613 637 646 655 665 666 681 686 711 724 746 756 760 823 835 836 842 908 956 965 970 976 1018 1027 1034 1100 1115 1150 1191 1236 1238 1241 1247 1283 1339 1394 1398 1402 1410 1413 1418 1486 1605 2936 2942 2943 2975 2997 3007 3009 3014 3015 3020 3029 3078", "to_the_nearest_spectators_Å": ["Cu1–H(l) 1.66", "H23–H(l) 2.16", "O20–H(l) 2.37"], "structure_Å": "Cu1 0.00 0.00 1.72; C2 -1.11 0.76 3.26; H3 -0.79 1.80 3.35; H4 -2.16 0.61 3.00; C5 -0.32 -0.30 3.72; H6 0.66 -0.03 4.13; Si7 -0.96 -2.03 4.15; C8 -2.78 -2.14 3.68; H9 -3.39 -1.44 4.26; H10 -3.16 -3.16 3.86; H11 -2.94 -1.92 2.61; C12 -0.75 -2.18 6.01; H13 0.31 -2.08 6.29; H14 -1.10 -3.16 6.36; H15 -1.32 -1.40 6.54; C16 0.05 -3.36 3.29; H17 1.12 -3.24 3.49; H18 -0.10 -3.35 2.20; H19 -0.26 -4.36 3.64; O20 1.49 -1.20 1.06; C21 2.70 -0.38 1.20; C22 2.33 1.05 1.42; H23 3.31 2.20 0.25; C24 2.54 1.76 2.66; O25 2.75 1.26 3.77; C26 2.46 3.31 2.63; F27 2.07 3.82 3.80; F28 1.57 3.77 1.68; F29 3.67 3.85 2.32; C30 3.61 -1.08 2.21; F31 3.00 -1.45 3.35; F32 4.68 -0.31 2.50; F33 4.12 -2.25 1.68; Al(s) 1.36 1.67 -0.20; Al(s) -0.85 0.03 -0.93; Al(s) 1.14 -1.94 -0.59; Al(s) 3.63 -0.29 -0.70; Al(s) 4.56 2.49 -1.06; H(l) -0.42 1.02 0.49; H(l) 4.85 0.85 -0.43; H(l) 2.76 -2.62 -0.34"}}, "notes": ["Cu(hfac)(vtms)* is bound differently on the clean face (Cu to 3 Al; O to 1 Al (×2); C to 1 Al), so the two faces' values are of unlike states.", "The two faces' tops are bound in unlike ways, so their difference includes a change of path."], "doubts": ["The barrier to getting through the layer from the gas has no estimate here, and may be what limits this step.", "Some of these results are doubtful; see the notes after them."], "notes_on_the_results": {"doubts": ["Cu(hfac)(vtms)*, with the layer, moves an atom of the slab by about 1.41 Å, so it doesn't simply lie on the face as that was cut.", "On PET-MAD 12 of 112 starts of Cu(hfac)(vtms)* broke up, so it may split where it reaches the slab, as most of those starts put it in a ready hole in the layer. Its state is only the lowest that stayed whole.", "On PET-MAD 40 of 112 starts of Cu(hfac)(vtms)* on the clean face broke up, so it may split as it lands. Its state is only the lowest that stayed whole.", "H*, with the layer, moves an atom of the slab by about 1.44 Å, so it doesn't simply lie on the face as that was cut.", "The top, with the layer, moves an atom of the slab by about 1.57 Å, so it doesn't simply lie on the face as that was cut."]}, "run_times": ["a search for a fragment's layers with the learned potential PET-MAD (153 atoms): 3,264 s on 16 vCPUs (AMD EPYC).", "anneals by molecular dynamics, and relaxations with a learned potential, and not DFT (135 atoms): 103 s on one shared H100.", "relaxations with a learned potential, and not DFT (135 atoms): 2 s on one shared H100.", "rev-vdW-DF2 relaxation of a slab in our DFT code, 5 runs (135 atoms): 84 to 272 s each on 16 vCPUs (AMD EPYC, Intel Xeon).", "rev-vdW-DF2 single point on a slab in our DFT code, with a search for lower electronic states, 4 runs (135 to 168 atoms): 34 to 762 s each on 16 vCPUs (AMD EPYC, Intel Xeon).", "a search for a fragment's poses with the learned potential PET-MAD (143 atoms): 3,573 s on 16 vCPUs (AMD EPYC).", "a search for a step's saddles with the learned potential PET-MAD, 4 runs (143 to 168 atoms): 3,015 to 4,963 s each on 16 vCPUs (AMD EPYC, Intel Xeon).", "a search for a fragment's poses among spectators with the learned potential PET-MAD (168 atoms): 5,455 s on 16 vCPUs (Intel Xeon).", "rev-vdW-DF2 search for a saddle and its ends in our DFT code, with the learned potential PET-MAD choosing the steps, 5 runs (168 atoms): 1,285 to 9,880 s each on 16 vCPUs (AMD EPYC, Intel Xeon).", "r²SCAN+rVV10 single point on a slab in our DFT code, with a search for lower electronic states, 2 runs (135 to 168 atoms): 216 to 271 s each on 16 vCPUs (AMD EPYC, Intel Xeon).", "optB88-vdW single point on a slab in our DFT code, with a search for lower electronic states, 2 runs (135 to 168 atoms): 77 to 224 s each on 16 vCPUs (Intel Xeon).", "RPBE single point on a slab in our DFT code, with a search for lower electronic states, 2 runs (135 to 168 atoms): 71 to 213 s each on 16 vCPUs (AMD EPYC, Intel Xeon).", "rev-vdW-DF2 force constants of an adsorbate by finite differences in our DFT code, 6 runs (168 atoms): 720 to 3,448 s each on 16 vCPUs (AMD EPYC, Intel Xeon)."]}